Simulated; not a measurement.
{"formula": "Ca2HfRh4As3", "space_group": "P-4m2", "property": "electric field gradients and quadrupole couplings", "method": {"name": "r²SCAN", "program": "dft", "known_error": "In our tests on 74 crystals, 83 quadrupole couplings of various elements lay typically 10% from the measured ones, and within 25% four times in five, though small ones can be far off."}, "notes": ["The gradients are for atoms at rest. Vzz is the tensor's principal value of largest size. A coupling is the size of eQVzz/h, for the isotope's tabulated quadrupole moment Q (Stone, IAEA, INDC(NDS)-0833, 2021). A site's number counts its element's sites in the structure's order.", "Spin–orbit coupling is left out, which can move the gradients at and beside Hf. In our tests it moved some heavy elements' by next to nothing, and Bi's in Bi₂Se₃ by over half."], "caution": "Some of these results are doubtful; see the notes after them.", "structure": {"cell": {"a": 4.073, "c": 11.003}, "sites": [["Ca", "2g", 0, 0.5, 0.268], ["Hf", "1a", 0, 0, 0], ["Rh", "1c", 0.5, 0.5, 0.5], ["Rh", "1d", 0, 0, 0.5], ["Rh", "2g", 0, 0.5, 0.8526], ["As", "1b", 0.5, 0.5, 0], ["As", "2g", 0, 0.5, 0.6313]], "relaxed_in": "r²SCAN", "starting_structure": "a calculated one from the Alexandria database"}, "values": {"sites": {"Ca": {"Vzz_1e21_V_per_m2": -0.61, "asymmetry": 0.19, "isotope": "43Ca", "quadrupole_coupling_size_MHz": 0.603, "highest_NQR_line_MHz": 0.129}, "Hf": {"Vzz_1e21_V_per_m2": 4.33, "asymmetry": 0.0, "isotope": "177Hf", "quadrupole_coupling_size_MHz": 352, "highest_NQR_line_MHz": 75.5}, "Rh1": {"Vzz_1e21_V_per_m2": -2.66, "asymmetry": 0.0}, "Rh2": {"Vzz_1e21_V_per_m2": 1.01, "asymmetry": 0.0}, "Rh3": {"Vzz_1e21_V_per_m2": 15.8, "asymmetry": 0.13}, "As1": {"Vzz_1e21_V_per_m2": 8.65, "asymmetry": 0.0, "Vzz_axis": "along c", "isotope": "75As", "quadrupole_coupling_size_MHz": 65.1, "highest_NQR_line_MHz": 32.5}, "As2": {"Vzz_1e21_V_per_m2": -7.31, "asymmetry": 0.37, "Vzz_axis": "along c (towards a neighbouring Rh)", "isotope": "75As", "quadrupole_coupling_size_MHz": 55.0, "highest_NQR_line_MHz": 28.1}}}, "ground_state": {"method": "r²SCAN", "program": "dft", "energy_above_hull_meV_per_atom": 79, "magnetic_order": "none"}, "notes_on_the_results": {"notes": ["By Löwdin's projections, As1's p orbital along the axis of Vzz holds 1.21 electrons, and the two across it 1.28 each on average; As2's p orbital along the axis of Vzz holds 1.25 electrons, and the two across it 1.20 each on average. These counts move charge from anions to cations, so they compare only between sites with like neighbours, and to about 0.03 electron. In our tests an imbalance of under 0.2 electron followed the gradient poorly.", "At Ca, Hf, Rh1, Rh2 and Rh3, a coarser mesh of k-points may change the gradient by up to a quarter, or by 0.04 × 10²¹ V/m² where it is small."]}, "run_times": {"this_property": ["r²SCAN single point with electric field gradients (10 atoms, 2,250 k-points): 39 s on 16 vCPUs (AMD EPYC).", "r²SCAN single point with electric field gradients (10 atoms, 968 k-points): 64 s on 4 vCPUs (AMD EPYC).", "r²SCAN single point (10 atoms, 486 k-points): 53 s on 4 vCPUs (AMD EPYC).", "Together these used 18 vCPU-minutes."]}}